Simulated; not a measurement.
{"fragment": "CH3CH2CH2CH", "formula": "C4H8", "face": "CoSi(100)", "about": "Part of a network of reactions for the thermal atomic layer deposition of CoSi on itself. The slab was cut from the crystal at rev-vdW-DF2's lattice (a = 4.419 Å), and is 7.5 Å thick, with its lowest 50% of atoms held and Co and Si outermost. In rev-vdW-DF2 it had the lowest surface energy, by only 1 to 3%, of 29 endings of 6 low-index faces that aren't polar, each in its smallest cell, at chemical potentials midway between those of the film's equilibria with its two neighbouring solids. In rev-vdW-DF2's tests of this slab with Cl, CO and an adatom, a finer k-mesh than the energies' moved an energy of adsorption by up to 0.008 eV (0.5%), a wider cell (where the site was the same) by 0.005 eV (0.3%), and more held layers by 0.01 eV (0.7%), where the percentages are of those energies' mean size. The clean slab has no moment in rev-vdW-DF2, but r²SCAN+rVV10 has a magnetic state that is 20 meV an atom lower, which isn't used.", "method": "Plane-wave PAW DFT. rev-vdW-DF2 made the structures and vibrations, from starts that learned potentials proposed, and r²SCAN+rVV10, optB88-vdW and RPBE are single points on those structures. optB88-vdW is close kin to rev-vdW-DF2, so their agreement shows little, and RPBE has no dispersion, so it binds large fragments too weakly. A star marks what is adsorbed. Each fragment is alone in its cell on a clean face, where a film that grows is crowded and rough. Energies are electronic, with no zero-point energy unless they say so. The slab is Co48Si48, with its lowest 48 atoms held, in a cell of 1.17 nm² by 25 Å, with a dipole correction. Its k-mesh is 2×2 shifted for structures and 3×3 for energies, which are extrapolated from a Gaussian smearing of 0.2 eV. Each energy had a search for lower electronic states. rev-vdW-DF2's also tested for a magnet, and the other methods have spin only where it found one. Free molecules and solids were relaxed in rev-vdW-DF2 too, in cells and meshes of their own, and each method has one cutoff for them and the slab. Atoms count as bonded within 1.22 times the sum of their covalent radii plus 0.1 Å, and hollows of different stacking aren't told apart. Wavenumbers are with the slab held still, so by the reduced mass the stretch of a bond to one of its atoms is too low, by up to about half where that atom is much the lighter.", "search": "The learned potential PET-MAD relaxed 112 starts, which were made by docking it at random sites. It then tried 64 changes to the lowest. Another learned potential relaxed 144 more starts. DFT relaxed 5 of the proposed structures.", "known_errors": ["Against 9 binding energies of H, O and small molecules on Ru, Rh and Ir, derived from measurements, the mean absolute error was 0.33 eV (29% of the mean size) in rev-vdW-DF2, 0.49 (43%) in r²SCAN+rVV10, 0.33 (29%) in optB88-vdW and 0.29 (25%) in RPBE. In rev-vdW-DF2, all of them were too strong. RPBE's error is mostly that of NH₃ and two alkanes, which it binds too weakly or not at all. In rev-vdW-DF2, 7 differences between them of over 0.2 eV (0.61 on average) were 25% off, and 100% had the right sign. So rev-vdW-DF2 missed our pass mark (0.2 eV and 25%, with differences under 50% off and 85% right in sign). Trends between faces are barely tested. No measured case had a halogen, a precursor or a large ligand, or was on Mo or a compound.", "A random 75 early fragments were searched again, about three times as hard and from another seed. In rev-vdW-DF2 that found a state over 0.1 eV lower (3% of a mean formation energy) in 6 of them, by at most 0.8 eV. The larger ones among them had had about 50 to 65 starts on PET-MAD, where later ones have 112."], "first_starts_that_became_something_else_on_PET-MAD": {"CH3CH2CHCH2*": 1, "cyclo[CH(CH3)CH2CH2]*": 1}, "formation_energy_eV": {"reaction": "4 CH4(g) → CH3CH2CH2CH* + 4 H2(g)", "rev-vdW-DF2": 2.35, "r²SCAN+rVV10": 2.52, "optB88-vdW": 2.37, "RPBE": 3.62, "range": "1.27 eV, 47% of their mean size (0.17 eV without RPBE)", "signs": "agree"}, "in_rev-vdW-DF2": {"bonded": "C to 1 Co and 1 Si; C to 1 Co; H to 1 Co", "bonds_to_the_slab_Å": {"C1–Si(s)": [1.86], "C1–Co(s)": [2.02], "C3–Co(s)": [2.23], "H5–Co(s)": [1.68]}, "own_bonds_Å": {"C1–C3": 1.48, "C3–H5": 1.21, "C3–C6": 1.53, "C6–C9": 1.53}, "bader_charge_e": -0.78, "bader_charges_e": {"C1": -0.86, "C3": -0.02, "C6": 0.07, "C9": 0.03}, "work_function_eV": {"clean": 4.79, "with_it": 4.29}, "d_band_centre_of_the_bonded_atoms_when_clean_eV": -1.05, "largest_move_of_a_slab_atom_Å": 0.19, "wavenumbers_cm-1": "47 62 113 177 220 266 306 356 452 666 678 777 828 875 1015 1058 1067 1071 1165 1175 1244 1279 1324 1368 1427 1449 1451 1595 1924 2920 2930 2937 2963 2979 2997 3016", "poses_and_their_eV_above_it_on_the_structures_mesh": [["C to 1 Co and 1 Si; C to 1 Co; H to 1 Co", 0.0], ["C to 1 Co and 1 Si; C to 1 Co; H to 1 Co", 0.03], ["C to 1 Co and 1 Si; C to 1 Co; H to 1 Co", 0.07], ["C to 1 Co and 1 Si", 0.08], ["C to 1 Co and 1 Si", 0.11]], "structure_Å": "C1 0.00 0.00 1.47; H2 -0.90 -0.48 1.88; C3 0.47 1.19 2.21; H4 1.56 1.21 2.36; H5 0.39 2.18 1.51; C6 -0.32 1.60 3.45; H7 -0.10 0.86 4.25; H8 -1.39 1.52 3.23; C9 0.02 3.01 3.93; H10 1.09 3.11 4.14; H11 -0.24 3.75 3.16; H12 -0.53 3.26 4.84; Si(s) 0.96 -0.83 0.10; Co(s) -0.16 1.46 0.09"}, "run_times": ["a search for a fragment's poses with the learned potential PET-MAD (108 atoms): 855 s on 16 vCPUs (AMD EPYC).", "relaxations with a learned potential, and not DFT (108 atoms): 13 s on one shared H100.", "rev-vdW-DF2 relaxation of a slab, 6 runs (96 to 108 atoms): 26 to 241 s each on 16 vCPUs (AMD EPYC, Intel Xeon).", "rev-vdW-DF2 single point on a slab, with a search for lower electronic states, 3 runs (96 to 108 atoms): 18 to 722 s each on 16 vCPUs (AMD EPYC).", "r²SCAN+rVV10 single point on a slab, with a search for lower electronic states, 2 runs (96 to 108 atoms): 173 to 295 s each on 16 vCPUs (AMD EPYC).", "optB88-vdW single point on a slab, with a search for lower electronic states, 2 runs (96 to 108 atoms): 42 to 62 s each on 16 vCPUs (AMD EPYC).", "RPBE single point on a slab, with a search for lower electronic states, 2 runs (96 to 108 atoms): 36 to 83 s each on 16 vCPUs (AMD EPYC).", "rev-vdW-DF2 force constants of an adsorbate by finite differences in the DFT code, 2 runs (108 atoms): 871 to 1,016 s each on 16 vCPUs (AMD EPYC)."]}